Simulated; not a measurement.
{"formula": "Ac2CdCl8", "space_group": "C2/m", "property": "effective masses", "method": {"name": "r²SCAN+rVV10 without spin–orbit coupling or phonons, as the bare bands' conductivity masses, averaged over each edge's carriers at 300 K", "program": "The DFT code and BoltzTraP2 26.3.1"}, "notes": ["A carrier's mass is the harmonic mean over directions.", "The distance to the next band is the least at one k-point, among the states within 0.1 eV of the edge.", "Coordinates of k are in the reciprocal axes of the conventional cell.", "The remaining notes are on the crystal's structure and ground state.", "The gap of a halide in r²SCAN+rVV10 is typically 25 to 35% too narrow, by our tests."], "caution": "Some of these results are doubtful; see the notes after them.", "structure": {"cell": {"a": 19.842, "b": 4.244, "c": 7.293, "beta": 91.07}, "sites": [["Cd", "2a", 0, 0, 0], ["Ac", "4i", 0.3428, 0, 0.6811], ["Cl", "4i", 0.101, 0, 0.5292], ["Cl", "4i", 0.1322, 0, 0.0236], ["Cl", "4i", 0.2661, 0, 0.3092], ["Cl", "4i", 0.4915, 0, 0.7726]], "relaxed_in": "r²SCAN+rVV10", "starting_structure": "a calculated one from the Alexandria database"}, "values": {"electron_mass_mₑ": 0.99, "electron_masses_by_direction_mₑ": {"along b": 0.61, "at 8° from the normal to the bc plane": 0.93, "at 8° from c": 3.3}, "electron_mass_within_layers_mₑ": 0.78, "electron_density_of_states_mass_mₑ": 1.0, "effective_density_of_conduction_states_at_300_K_per_cm3": 2.7e+19, "conduction_bottom_at": "Γ", "distance_to_the_next_conduction_band_eV": 0.6, "hole_mass_mₑ": 5.4, "hole_masses_by_direction_mₑ": {"along b": 3.4, "at 19° from the normal to the ab plane": 4.7, "at 19° from a": 20}, "hole_mass_within_layers_mₑ": 4.4, "hole_density_of_states_mass_mₑ": 8.4, "effective_density_of_valence_states_at_300_K_per_cm3": 6.1e+20, "valence_top_at": "near k = (0, 0.22, 0)", "distance_to_the_next_valence_band_eV": 0.18}, "ground_state": {"method": "r²SCAN+rVV10", "program": "dft", "energy_above_hull_meV_per_atom": 78, "magnetic_order": "none"}, "notes_on_the_results": {"on_the_method": {"known_error": "We have no test on bands as narrow as its holes', whose masses depend strongly on the functional, and whose real carriers often hop as small polarons, while in our tests the electrons' masses of 12 semiconductors were 8% off HSE06's."}}, "run_times": {"this_property": ["r²SCAN+rVV10 single point with band energies, 5 runs (11 atoms, 36 k-points): from 16 s (bands at 58 k-points) to 30 s (bands at 320 k-points) on 16 vCPUs (Intel Xeon), summing to 2.0 min.", "r²SCAN+rVV10 single point with band energies (11 atoms, 36 k-points, bands at 1 k-point): 52 s on 4 vCPUs (Intel Xeon).", "BoltzTraP2, band interpolation and Boltzmann transport (11 atoms, 5 bands, 461 irreducible k-points): 5 s on 4 vCPUs (AMD EPYC).", "Together these used 36 vCPU-minutes."]}}